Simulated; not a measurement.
{"formula": "YSc3O6", "space_group": "Ia-3", "property": "point defect", "of": {"defect": "Mg on Y's site"}, "method": {"name": "HSE06 supercell at one k-point, with the atoms relaxed from where r²SCAN left them after a search in PBEsol, and corrected for its size, with r²SCAN's changes of energy in a larger supercell of 160 atoms", "program": "VASP 6.6.1, with our DFT code for the band gap and the permittivities, and pydefect 0.10.1 for the correction", "known_error": "Only two deep acceptors' levels were checked, which were 0.06 and 0.13 eV deeper than measured; it binds localised holes less deeply than our study in r²SCAN, by up to 2 eV in the widest gaps; those tests had no larger supercell and no relaxation in the hybrid."}, "notes": ["This Mg has no valence electron left to give once the defect's charge is −1, so at +1 the further holes are on the host's atoms. Only the nearest neighbours are listed, so longer bonds may be left out.", "The remaining notes are on the crystal's structure and ground state.", "The gap in r²SCAN is typically 20 to 30% too narrow, by our tests."], "caution": "Some of these results are doubtful; see the notes after them.", "structure": {"cell": {"a": 10.032}, "sites": [["Y", "8a", 0, 0, 0], ["Sc", "24d", 0.2804, 0, 0.25], ["O", "48e", 0.1022, 0.1484, 0.6318]], "relaxed_in": "r²SCAN", "starting_structure": "an ordered model of a disordered alloy, made by putting other elements into a structure from the Materials Project or the Crystallography Open Database and relaxing it with the learned potential PET-OMat"}, "values": {"host_band_gap_eV": 5.43, "stable_charges": [2, 1, -1], "further_charges_may_be_stable": true, "transition_levels": [{"charges": "+2/+1", "above_valence_band_eV": 0.38, "below_conduction_band_eV": 5.05}, {"charges": "+1/-1", "above_valence_band_eV": 0.74, "below_conduction_band_eV": 4.69}]}, "ground_state": {"method": "r²SCAN", "program": "our DFT code", "energy_above_hull_meV_per_atom": 33, "magnetic_order": "none"}, "notes_on_the_results": {"notes": ["Charges from +3 to −1 were calculated, in a supercell of 80 atoms whose images lie 10.0 Å apart. There, at one mean-value k-point, away from Γ, VASP relaxed 18 defect structures with PBEsol, and then, with r²SCAN, the best at each charge that the defect held. A relaxation stops, often at its first step in the second functional, once it is predicted to gain under 4 meV more in the first or 8 meV in the second, and that gain is counted. One that runs out of steps may have up to 50 meV left. The size correction (after Kumagai and Oba) uses a static permittivity of 17.1.", "VASP then relaxed the perfect cell and four of the defect's structures in HSE06, on the same lattice. The perfect cell's atoms moved by up to 0.01 Å, which gained 0.01 eV, and the defect's structures were given the same moves beforehand. The valence-band top is the perfect cell's highest level, moved by r²SCAN's step from its k-point to the true top. The gap of 5.43 eV is HSE06's by our DFT code on r²SCAN's structure, plus the 0.02 eV by which relaxing widened it at the cell's k-point.", "With r²SCAN, VASP also relaxed the states that are stable or nearly so in a larger supercell, of 160 atoms whose images lie 14.2 Å apart, and corrected them likewise. That changed their energies by +0.01 eV at +1, 0.00 eV at 0 and +0.03 eV at −1. HSE06 wasn't run in that cell, and its energies at those charges are given the same changes.", "As the Fermi level rises through the gap, the defect's charge goes from +2 to +1, then −1. (+2/+1) lies 0.38 eV above the valence-band top and 5.05 eV below the conduction-band bottom. (+1/−1) lies 0.74 eV above the valence-band top and 4.69 eV below the conduction-band bottom. It takes more than one electron at once, but there the charge 0 lies 0.07 eV higher, so near that a negative U isn't shown.", "Counting from the valence-band top, the study from r²SCAN's energies, in HSE06's gap of 5.41 eV on r²SCAN's structure, has (+1/0) unsettled at 0.21 eV; (0/−1) at 0.92 eV. That study's energy at a charge of 0 isn't plain r²SCAN's, whose self-interaction tends to spread a carrier. The trapped hole's energy is taken from its orbital, as calculated in the same structure without that carrier.", "At a charge of −1, it has 6 O at 2.15 Å, where Y had 6 O at 2.24 Å. At a charge of +1, it has 6 O at 1.99 to 2.22 Å, where Y had 6 O at 2.24 Å, and lies 0.3 Å off the site, and one O atom has moved 0.8 Å off its site, and two O have formed a bond of 1.52 Å. At a charge of +2, with one unpaired electron and 67% of the atoms' spin on one O, it has 5 O at 1.96 to 2.13 Å, where Y had 6 O at 2.24 Å (of which 1 O is now 2.45 Å away), and lies 0.4 Å off the site, and one O atom has moved 1.0 Å towards the defect's site, and two O have formed a bond of 1.50 Å.", "The defect's own relaxation in HSE06 gained 0.45 eV at +2, 0.03 eV at +1, 0.02 eV at 0 and 0.01 eV at −1. With self-interaction taken out, the study in r²SCAN traps a hole 0.92 eV from the valence-band top, at a charge of 0. Methods can differ by half an eV or more on such a carrier, even on one structure.", "The following capture's numbers are only for information, and aren't settled, since one of its two states isn't counted as stable. At a charge of 0 the defect can capture an electron from the conduction-band bottom, which frees 4.77 eV. The atoms then move, by 2.3 amu^½ Å in mass-weighted distance, and give 1.45 eV to phonons, so the emission peaks at 3.31 eV. Of that relaxation, 0.34 eV is the correction for the cell's size, mostly for the ions' polarisation beyond it. The motion and its forces are only those within the cell. By the forces that set off that motion, the phonons' mean energy is 55 meV, and so the Huang–Rhys factor is 26. That makes the band 0.67 eV wide at half its height in the cold, and 0.75 eV at 300 K. The two states' parabolas cross 1.9 eV up, which is the classical barrier to capture without light. Any error in HSE06's gap passes into these energies. This capture is at the level (0/−1), 0.66 eV above the valence-band top and 4.77 eV below the conduction-band bottom. That isn't among the levels above, since the state at a charge of 0 misses being stable by 0.07 eV where it comes nearest. In that state, with one unpaired electron and 71% of the atoms' spin on one O, it has 6 O at 2.08 to 2.28 Å, where Y had 6 O at 2.24 Å.", "HSE06 often makes so wide a gap too narrow, by a few tenths of an eV or, in the widest, by over 2 eV, so levels may lie further from one edge or both than is given, and one just inside the true gap may be missed."]}, "run_times": {"this_property": ["Our DFT code, r²SCAN single point (40 atoms, 3×3×3 k-mesh): 6 s on 16 vCPUs (AMD EPYC).", "Our DFT code, HSE06 single point with band energies (40 atoms, 3×3×3 k-mesh, bands at 4 k-points): 2.9 min on 16 vCPUs (AMD EPYC).", "Our DFT code, r²SCAN single point with band energies (40 atoms, 32 k-points, bands at 4 k-points): 40 s on 4 vCPUs (Intel Xeon Platinum 8259CL).", "Our DFT code, r²SCAN DFPT Γ-point phonons, permittivity and Born charges with their ground state (40 atoms, 3×3×3 k-mesh, further k-points of its own for the field's response): 1.7 min on 16 vCPUs (AMD EPYC).", "pydefect, finite-size charge corrections, 32 runs: 2 to 4 s each on 4 vCPUs (AMD EPYC), summing to 88 s.", "Its runs, timed or not, include those on the perfect crystal, and the semilocal search for the defect's structures."]}}